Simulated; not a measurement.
{"formula": "AgIn2SbTe2", "space_group": "Cmc2_1", "property": "refractive index and optical absorption", "method": {"name": "r²SCAN with spin–orbit coupling, by independent particles, with the shift that would give HSE06's gap without the coupling, and without excitons, local fields or phonons", "program": "dft", "known_error": "In our tests it missed 15 measured gaps of compounds of Tl, Pb or Bi by 0.4 eV on average, mostly too low, and eight refractive indices were 4% too high."}, "notes": ["Each transition is smeared by 0.1 eV, which limits how well an onset is placed.", "The onsets share the error of HSE06's gap. In our tests on 80 compounds of Cu or Ag, HSE06 missed the measured gap by 0.35 eV on average, and was usually too narrow.", "The remaining notes are on the crystal's structure and ground state.", "r²SCAN+rVV10 puts Cu's and Ag's filled d levels too high, so such a compound's gap is typically 0.6 to 1.1 eV too narrow, and can close."], "caution": "Some of these results are doubtful; see the notes after them.", "structure": {"cell": {"a": 13.727, "b": 7.895, "c": 7.571}, "sites": [["Ag", "4a", 0, 0.1789, 0], ["In", "8b", 0.154, 0.3202, 0.4859], ["Sb", "4a", 0, 0.1376, 0.3532], ["Te", "8b", 0.168, 0.3369, 0.8666]], "relaxed_in": "r²SCAN+rVV10", "starting_structure": "a calculated one from the Alexandria database"}, "values": {"refractive_index_at_long_wavelengths": 3.61, "electronic_permittivity": 13.0, "refractive_index_at_589_nm": 3.42, "refractive_index_at_589_nm_by_polarisation": {"along a": 3.8, "along b": 3.05, "along c": 3.4}, "birefringence_at_long_wavelengths": 0.526, "birefringence_at_589_nm": 0.75, "abbe_number": null, "onset_of_direct_absorption_at_1_per_μm_eV": 0.46, "onset_above_band_gap_eV": 0.06, "onset_of_direct_absorption_at_10_per_μm_eV": 1.45, "direct_absorption_at_589_nm_per_μm": 24, "efficiency_of_an_ideal_solar_cell_0.5_μm_thick_by_direct_absorption_percent": 9.1}, "ground_state": {"method": "r²SCAN+rVV10", "program": "dft", "energy_above_hull_meV_per_atom": 85, "magnetic_order": "none"}, "notes_on_the_results": {"notes": ["Every transition is moved up by 0.19 eV, which without the coupling would make the least direct gap 0.56 eV, as in HSE06. The coupling narrows r²SCAN's least direct gap by 0.16 eV, to 0.21 eV, which the shift makes 0.40 eV. It narrows r²SCAN's band gap by 0.08 eV, and the same change turns the 0.47 eV in HSE06 into 0.40 eV.", "Some polarisation reaches 1 per μm at 0.42 eV, and at 0.89 eV all of them do, a spread of 0.46 eV. By axis, it is first reached at 0.89 eV along a, 0.50 eV along b and 0.42 eV along c.", "Up to 7 eV, the mean ε₂, smoothed, has a peak of 12 at 3.6 eV.", "Light of 589 nm lies above the direct gap, so the index there is the real part of a complex one, which we haven't tested and which can change fast with the wavelength. The mean index doesn't rise from 656 nm to 486, where it is 3.57 and 3.47, so it has no Abbe number.", "Sunlight (AM1.5G) offers 67.0 mA/cm² above the band gap of 0.40 eV, of which a film 500 nm thick on a mirror, with no reflection at its front, absorbs 65.0. With only the radiative loss of a perfect absorber with that gap, a film's efficiency would be 9.1%.", "Without the coupling, by the same functional and shift, absorption would reach 1 per μm at 0.56 eV, which is 0.09 eV above its band gap of 0.47 eV; the spread between polarisations would be 0.36 eV; at 589 nm the absorption would be 25 per μm and the index 3.47; a film's efficiency would be 12.5%.", "The coupling could be strong enough here to have inverted the bands, which this crystal's symmetry wouldn't show. If it has, this isn't an ordinary insulator's spectrum."]}, "run_times": {"this_property": ["r²SCAN single point, 2 runs (12 atoms): 17 s (3×3×3 k-mesh) and 32 s (96 k-points) on 4 vCPUs (AMD EPYC).", "r²SCAN single point with band energies (12 atoms, 72 k-points, bands at 76 k-points): 24 s on 16 vCPUs (AMD EPYC).", "r²SCAN single point with band energies, 5 runs (12 atoms, 72 k-points): from 34 s (bands at 7 k-points) to 37 s (bands at 10 k-points) on 4 vCPUs (AMD EPYC), summing to 2.9 min.", "HSE06 single point with band energies, 2 runs (12 atoms, 36 k-points): 85 s (bands at 5 k-points) and 91 s (bands at 4 k-points) on 16 vCPUs (AMD EPYC).", "HSE06 single point (12 atoms, 36 k-points): 2.0 min on 16 vCPUs (AMD EPYC).", "r²SCAN+SOC single point with band energies (12 atoms, 36 k-points, with a search for the band edges over many further k-points): 41 s on 16 vCPUs (AMD EPYC).", "r²SCAN+SOC ground state and band symmetries (12 atoms, 4×4×4 k-mesh): 2.4 min on 16 vCPUs (AMD EPYC).", "r²SCAN+SOC single point with independent-particle optics (12 atoms, 162 k-points, 1,296-point k-mesh for the optics, 142 empty bands): 43 min on 32 vCPUs (AMD EPYC).", "r²SCAN single point with independent-particle optics (12 atoms, 162 k-points, 1,296-point k-mesh for the optics, 71 empty bands): 6.7 min on 16 vCPUs (AMD EPYC).", "r²SCAN single point with independent-particle optics (12 atoms, 96 k-points, 71 empty bands): 17 min on 4 vCPUs (AMD EPYC).", "Together these used 28 vCPU-hours."]}}